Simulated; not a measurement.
{"series": "Guests making the same hops into vacancies of amorphous Ni₅₅W₄₅, in which only the guest changes", "guest": "Sn", "host": "amorphous Ni₅₅W₄₅", "what": "One Sn atom on a site of Ni or W, hopping into a vacancy of that site's element beside it. A real glass needn't diffuse by vacancies, which can close up, above all when it's warm.", "method": "Plane-wave PAW DFT in our DFT code, in neutral cells at the host's own lattice, with a Gaussian smearing of 0.1 eV and no vibrational terms. r²SCAN relaxed the atoms to about 0.025 eV/Å, and ran climbing-image elastic bands to 0.06, at the one k-point (¼, ¼, ¼) and without the program's default test that a top has only one unstable direction. Its energies are single points with a search for lower electronic states, on a shifted 2×2×2 mesh, with a smooth cutoff centred on 510 eV, and are extrapolated to no smearing. PBEsol and RPBE have the same structures, scaled to the host's volume in that functional, with no relaxation or search of their own, so a very low barrier can come out negative. They start from r²SCAN's state, or for a foreign guest from V to Ni afresh, with a moment on it.", "search": "The learned potential PET-MAD-S 1.6 tried 24 random vacancies, each with up to three of its nearest like atoms. 18 stayed open at both ends of a hop with a barrier, and each took its easiest such hop. r²SCAN ran 12 of them for the host's own atom, and these are among those that it confirmed. So they aren't a fair sample of all its sites, and probably favour that atom over a guest. A guest starts from that atom's band. The potential also relaxed three bowed paths for it, and r²SCAN ran the lowest that went another way, if that was about as low. Other neighbours' hops, and the vacancy's way back round the guest, weren't tried.", "definitions": "The substitution energy is that of exchanging a host atom for the guest, with both elements as reservoirs. It and the binding count from any lower state to which the host relaxed once its atom was put back (host_settled_by_eV). A vacancy's formation energy is against its own element too. The binding is positive where the guest makes the vacancy cheaper to form. The barrier is the path's top over its start. The activation over the host's own atom is the guest's barrier, less that atom's on the same hop and less the binding. An element's reference is its crystal, relaxed in each functional: white (β) Sn; face-centred cubic Ni (μB an atom: 0.7 in r²SCAN, 0.6 in PBEsol, 0.7 in RPBE); body-centred cubic W. A rate is (kT/h) exp(−barrier/kT), with that prefactor assumed, for a guest that is already at the start. It ignores the hop back, and so is no rate of diffusion. Neighbours lie within 0.45 Å of the sum of the two covalent radii. Charges and volumes are Bader's, and are null where the program warned of unstable basins at or beside the guest, and for Be, whose charges proved erratic. Moments are Hirshfeld's, and in a host that is otherwise no magnet a small one on the cell alone may be an artefact. atoms_near lists those within 3.6 Å of the guest, by their x, y and z from it in Å. band is at the one k-point, and gives each image's distance of the guest from its start in Å, and its energy in eV. Of the other bands, an unfinished one was usually stopped as too high, so its top is no saddle, and one to no well ends under 0.05 eV below its top. band's_warnings are the program's own codes. estimated_change_at_a_relaxed_volume_eV comes from the pressures and the bulk modulus, and isn't included in any value.", "lab_check": "This missed its check. In 14 cases in glasses of metals alone, changes between guests in the main method's mean activation over the host's own atom were set against those in measured activation energies of diffusion (Hahn et al., 1987; Dörner and Mehrer, 1991; Sharma et al., 1994; Faupel et al., 2003). They were off by a mean of 0.28 eV, or 99% of their measured size, and 3 of the 6 over 0.3 eV had the right sign. No barrier, binding, substitution energy or vacancy's energy was checked by itself.", "known_errors": "Sites differ, and one guest's barriers in one host scatter by a median 60% of their mean. A missed path leaves a barrier too high. Twice as many bowed paths from another seed moved 48 barriers by a mean of 0.000 eV (0.0% of their mean size). Going from the one k-point to the mesh moved 1309 barriers of voids and vacancies by a mean of 0.05 eV (5% of their mean size), and a 3×3×3 mesh then moved 16 voids' barriers by a mean of 0.02 eV (1% of their mean size). VASP's r²SCAN, on the same structures, differed from 23 barriers by a mean of 0.005 eV (0.5% of their mean size). The test of a top's order left 13 voids' barriers unchanged, 12 of them in metallic glasses. Three more, in trial cells of nitrides, gave no comparison, as the repeat found a lower start. No larger cell was tried.", "the_host": {"cells": "3 periodic cells with no surface, chosen from four or five for a low energy and no strong Bragg peak, though so small a cell can be partly ordered or demixed. Learned potentials quenched them from the melt (NEP89, under 1 GPa, at about 2 and 30 K/ps; PET-MAD-S 1.6 at about 60 K/ps). The learned PET-MAD-S 1.6 annealed each briefly and kept whichever of 520 or more local disturbances, swaps of unlike atoms among them, lowered it, and r²SCAN relaxed it to about zero stress. Such a glass can still settle further, and a deposited film can be more porous, less pure or crystalline.", "atoms_in_a_cell": {"Ni": 55, "W": 45}, "in_r²SCAN_without_spin": {"density_g_cm3": 14.75, "one_cell's_rough_bulk_modulus_GPa": 280, "states_at_the_Fermi_level_per_eV_and_atom": 0.85, "mean_Bader_charges_e": {"Ni": -0.38, "W": 0.46}}}, "over_the_hops": {"on_Ni_sites": {"substitution_energy_eV": {"count": 3, "mean": {"r²SCAN": 0.84, "PBEsol": 0.91, "RPBE": 0.95}, "r²SCAN's_range": [0.22, 1.26], "r²SCAN's_standard_error": 0.32, "methods'_agreement_beyond_0.05_eV": {"on_each_member's_sign": {"agree": 3, "disagree": 0}, "on_each_pair's_order": {"agree": 3, "disagree": 0}}}, "binding_to_the_vacancy_eV": {"count": 1, "mean": {"r²SCAN": -0.33, "PBEsol": -0.36, "RPBE": -0.28}, "methods'_agreement_beyond_0.05_eV": {"on_each_member's_sign": {"agree": 1, "disagree": 0}}}, "barrier_eV": {"count": 1, "mean": {"r²SCAN": 1.46, "PBEsol": 1.48, "RPBE": 1.31}, "methods'_agreement_beyond_0.05_eV": {"on_each_member's_sign": {"agree": 1, "disagree": 0}}}, "activation_over_the_host's_own_atom_eV": {"count": 1, "mean": {"r²SCAN": -0.07, "PBEsol": -0.08, "RPBE": -0.17}, "methods'_agreement_beyond_0.05_eV": {"on_each_member's_sign": {"agree": 1, "disagree": 0}}}}, "on_W_sites": {"substitution_energy_eV": {"count": 1, "mean": {"r²SCAN": 0.53, "PBEsol": 0.49, "RPBE": 0.63}, "methods'_agreement_beyond_0.05_eV": {"on_each_member's_sign": {"agree": 1, "disagree": 0}}}, "binding_to_the_vacancy_eV": {"count": 1, "mean": {"r²SCAN": 0.69, "PBEsol": 0.6, "RPBE": 0.62}, "methods'_agreement_beyond_0.05_eV": {"on_each_member's_sign": {"agree": 1, "disagree": 0}}}, "barrier_eV": {"count": 1, "mean": {"r²SCAN": 0.2, "PBEsol": 0.19, "RPBE": 0.16}, "methods'_agreement_beyond_0.05_eV": {"on_each_member's_sign": {"agree": 1, "disagree": 0}}}, "activation_over_the_host's_own_atom_eV": {"count": 1, "mean": {"r²SCAN": -1.44, "PBEsol": -1.34, "RPBE": -1.37}, "methods'_agreement_beyond_0.05_eV": {"on_each_member's_sign": {"agree": 1, "disagree": 0}}}}}, "hops": [{"hop": 1, "cell": 2, "between_sites_of": "Ni", "no_barrier": "The guest hardly rests at its start, as its path rises by under 0.05 eV, on the band or in the single points.", "no_binding": "The pair falls from its start with hardly any barrier, so that is no resting place.", "substitution_energy_eV": {"r²SCAN": 1.05, "PBEsol": 1.14, "RPBE": 1.17}, "barrier_of_the_host's_own_atom_eV": {"r²SCAN": 0.3, "PBEsol": 0.24, "RPBE": 0.23}, "vacancy's_formation_energy_with_no_guest_eV": {"r²SCAN": 2.0, "PBEsol": 2.16, "RPBE": 1.98}, "in_r²SCAN": {"with_no_vacancy": {"distance_from_the_site_Å": 0.2, "neighbours": {"Ni": {"count": 5, "shortest_Å": 2.47, "mean_Å": 2.57}, "W": {"count": 7, "shortest_Å": 2.7, "mean_Å": 2.87}}, "charge_e": 0.05, "volume_Å³": 15.8, "moment_μB": 0.0}, "at_the_start": {"neighbours": {"Ni": {"count": 4, "shortest_Å": 2.48, "mean_Å": 2.65}, "W": {"count": 8, "shortest_Å": 2.76, "mean_Å": 3.03}}, "charge_e": 0.27, "volume_Å³": 17.7, "moment_μB": 0.0, "atoms_near": "Ni -2.43 -0.44 -0.23; Ni 1.04 -2.27 -0.16; Ni 1.39 -0.91 -2.04; W 0.49 2.71 0.15; W 2.22 0.96 1.42; W -1.08 -1.17 -2.48; Ni 2.40 1.28 -1.18; W -1.96 1.83 1.28; W -1.34 -2.73 -0.15; W -1.71 1.84 -1.75; Ni 0.14 1.61 2.66; W 2.12 -1.63 1.97; W 0.61 1.39 -3.01"}}}, {"hop": 2, "cell": 2, "between_sites_of": "W", "barrier_eV": {"r²SCAN": 0.2, "PBEsol": 0.19, "RPBE": 0.16}, "end_over_start_eV": {"r²SCAN": 0.15, "PBEsol": 0.15, "RPBE": 0.14}, "substitution_energy_eV": {"r²SCAN": 0.53, "PBEsol": 0.49, "RPBE": 0.63}, "binding_to_the_vacancy_eV": {"r²SCAN": 0.69, "PBEsol": 0.6, "RPBE": 0.62}, "activation_over_the_host's_own_atom_eV": {"r²SCAN": -1.44, "PBEsol": -1.34, "RPBE": -1.37}, "barrier_of_the_host's_own_atom_eV": {"r²SCAN": 0.96, "PBEsol": 0.93, "RPBE": 0.91}, "vacancy's_formation_energy_with_no_guest_eV": {"r²SCAN": 1.84, "PBEsol": 1.93, "RPBE": 1.64}, "log10_of_the_hop's_rate_per_s": {"100 °C": {"r²SCAN": 10.2, "PBEsol": 10.3, "RPBE": 10.7, "spread": 0.5}, "400 °C": {"r²SCAN": 11.7, "PBEsol": 11.7, "RPBE": 11.9, "spread": 0.2}}, "in_r²SCAN": {"with_no_vacancy": {"distance_from_the_site_Å": 0.3, "neighbours": {"Ni": {"count": 3, "shortest_Å": 2.52, "mean_Å": 2.55}, "W": {"count": 9, "shortest_Å": 2.78, "mean_Å": 2.97}}, "charge_e": 0.15, "volume_Å³": 16.7, "moment_μB": 0.0}, "at_the_start": {"neighbours": {"Ni": {"count": 5, "shortest_Å": 2.57, "mean_Å": 2.74}, "W": {"count": 6, "shortest_Å": 2.82, "mean_Å": 2.97}}, "charge_e": 0.21, "volume_Å³": 18.7, "moment_μB": 0.0, "atoms_near": "Ni -1.24 -2.25 -0.16; Ni 1.04 1.21 -2.02; Ni 0.96 2.48 0.21; W -2.03 -0.45 1.91; Ni -1.28 0.60 -2.47; W 0.43 0.89 2.69; W 2.79 0.70 0.19; W -2.85 -0.33 -0.61; W 0.59 -2.10 -2.05; Ni 1.97 -1.45 1.84; W -0.17 -2.25 2.45; Ni 2.77 -0.64 -1.98"}, "at_the_top": {"neighbours": {"Ni": {"count": 5, "shortest_Å": 2.47, "mean_Å": 2.73}, "W": {"count": 5, "shortest_Å": 2.76, "mean_Å": 2.92}}, "charge_e": 0.3, "volume_Å³": 18.1, "moment_μB": 0.0, "atoms_near": "Ni 1.65 1.82 0.24; Ni 1.61 0.38 -1.91; Ni -0.77 -0.18 -2.49; W -2.43 -1.17 -0.58; W -1.51 -1.24 1.97; W 1.10 -0.04 2.59; Ni -0.65 -2.91 -0.13; Ni -2.48 1.20 -1.28; W 3.10 -0.27 0.41; W -0.04 2.30 -2.14; Ni -2.86 0.88 1.09; Ni -1.18 1.11 2.85; Ni -1.40 2.99 -0.03; Ni 0.24 2.95 1.86"}, "moving_most_across_the_top": "the guest", "at_the_end": {"neighbours": {"Ni": {"count": 8, "shortest_Å": 2.44, "mean_Å": 2.75}, "W": {"count": 4, "shortest_Å": 2.8, "mean_Å": 2.85}}, "charge_e": 0.3, "volume_Å³": 17.5, "moment_μB": 0.0}, "jump_Å": 1.59, "neighbours_left_behind": 5, "other_atoms_that_moved_over_1_Å": [], "band": [[0.0, 0.0], [0.2, 0.03], [0.6, 0.12], [1.0, 0.18], [1.1, 0.17], [1.4, 0.12], [1.6, 0.11]], "moved_with_spin": false, "rise_in_the_cell's_pressure_from_start_to_top_GPa": 0.13, "estimated_change_at_a_relaxed_volume_eV": {"barrier": 0.0}}}, {"hop": 3, "cell": 3, "between_sites_of": "Ni", "doubts": ["Some of these results are doubtful; see the notes after them."], "barrier_eV": {"r²SCAN": 1.46, "PBEsol": 1.48, "RPBE": 1.31}, "end_over_start_eV": {"r²SCAN": 1.44, "PBEsol": 1.52, "RPBE": 1.36}, "substitution_energy_eV": {"r²SCAN": 0.22, "PBEsol": 0.25, "RPBE": 0.4}, "binding_to_the_vacancy_eV": {"r²SCAN": -0.33, "PBEsol": -0.36, "RPBE": -0.28}, "activation_over_the_host's_own_atom_eV": {"r²SCAN": -0.07, "PBEsol": -0.08, "RPBE": -0.17}, "barrier_of_the_host's_own_atom_eV": {"r²SCAN": 1.86, "PBEsol": 1.93, "RPBE": 1.76}, "vacancy's_formation_energy_with_no_guest_eV": {"r²SCAN": 0.44, "PBEsol": 0.55, "RPBE": 0.38}, "log10_of_the_hop's_rate_per_s": {"100 °C": {"r²SCAN": -6.9, "PBEsol": -7.1, "RPBE": -4.7, "spread": 2.4}, "400 °C": {"r²SCAN": 2.2, "PBEsol": 2.1, "RPBE": 3.4, "spread": 1.3}}, "host_settled_by_eV": {"r²SCAN": 0.02}, "in_r²SCAN": {"with_no_vacancy": {"distance_from_the_site_Å": 0.1, "neighbours": {"Ni": {"count": 7, "shortest_Å": 2.46, "mean_Å": 2.63}, "W": {"count": 6, "shortest_Å": 2.76, "mean_Å": 2.92}}, "charge_e": 0.28, "volume_Å³": 15.6, "moment_μB": 0.0}, "at_the_start": {"neighbours": {"Ni": {"count": 5, "shortest_Å": 2.52, "mean_Å": 2.65}, "W": {"count": 7, "shortest_Å": 2.68, "mean_Å": 2.86}}, "charge_e": 0.07, "volume_Å³": 16.5, "moment_μB": 0.0, "atoms_near": "Ni -1.94 0.80 -1.39; Ni 1.19 -1.60 -1.59; Ni 2.37 0.43 -0.95; Ni 0.27 0.63 -2.53; W 1.80 1.17 1.60; W -2.31 -1.47 0.28; W 0.70 -2.66 0.69; W -2.35 0.86 1.40; W 0.79 2.54 -1.16; W -0.35 -1.19 2.63; Ni -0.50 2.79 0.89; W -1.27 -1.80 -2.17; Ni -0.44 1.36 2.85"}, "at_the_top": {"neighbours": {"Ni": {"count": 5, "shortest_Å": 2.43, "mean_Å": 2.73}, "W": {"count": 5, "shortest_Å": 2.62, "mean_Å": 2.94}}, "charge_e": 0.23, "volume_Å³": 17.8, "moment_μB": 0.0, "atoms_near": "Ni 1.20 0.97 -1.87; Ni -0.27 -1.13 -2.29; W 0.61 2.26 1.18; W -0.63 -2.56 -0.14; W -1.73 -0.97 1.92; Ni 2.27 -1.61 -0.05; Ni 0.37 0.27 2.77; Ni -1.60 1.63 2.03; Ni 2.55 0.17 1.90; W 3.22 0.67 -0.42; W 1.37 -2.09 2.22; Ni -0.85 1.08 -3.19; Ni -1.61 3.09 0.00; W -3.29 -1.20 -0.58; W -3.39 1.09 0.52"}, "moving_most_across_the_top": "the guest", "at_the_end": {"neighbours": {"Ni": {"count": 5, "shortest_Å": 2.44, "mean_Å": 2.64}, "W": {"count": 5, "shortest_Å": 2.63, "mean_Å": 2.82}}, "charge_e": 0.14, "volume_Å³": 17.7, "moment_μB": 0.0}, "jump_Å": 1.89, "neighbours_left_behind": 7, "other_atoms_that_moved_over_1_Å": [], "band": [[0.0, 0.0], [0.0, 0.04], [0.1, 0.1], [0.3, 0.18], [0.5, 0.43], [0.9, 1.06], [1.4, 1.46], [1.9, 1.39]], "moved_with_spin": false, "rise_in_the_cell's_pressure_from_start_to_top_GPa": 1.08, "estimated_change_at_a_relaxed_volume_eV": {"barrier": -0.03}}, "notes_on_the_results": {"doubts": ["The end lies under 0.05 eV below the top, on the band or in the single points, so the guest may fall straight back."]}}, {"hop": 4, "cell": 3, "between_sites_of": "Ni", "no_barrier": "From both sites the guest relaxed to within 1 Å of one place, so it makes no hop between them.", "no_binding": "The guest's places with and without the vacancy are 2.0 Å apart, so the difference between two sites would count as binding.", "doubts": ["At the start, the guest lies over 1 Å from its place in the hop of the host's own atom."], "substitution_energy_eV": {"r²SCAN": 1.26, "PBEsol": 1.34, "RPBE": 1.29}, "barrier_of_the_host's_own_atom_eV": {"r²SCAN": 0.22, "PBEsol": 0.19, "RPBE": 0.18}, "vacancy's_formation_energy_with_no_guest_eV": {"r²SCAN": 1.72, "PBEsol": 1.87, "RPBE": 1.65}, "host_settled_by_eV": {"r²SCAN": 0.01}, "in_r²SCAN": {"with_no_vacancy": {"distance_from_the_site_Å": 0.3, "neighbours": {"Ni": {"count": 7, "shortest_Å": 2.4, "mean_Å": 2.63}, "W": {"count": 5, "shortest_Å": 2.68, "mean_Å": 2.78}}, "charge_e": 0.1, "volume_Å³": 15.5, "moment_μB": 0.0}, "at_the_start": {"neighbours": {"Ni": {"count": 4, "shortest_Å": 2.38, "mean_Å": 2.54}, "W": {"count": 7, "shortest_Å": 2.73, "mean_Å": 2.88}}, "charge_e": 0.06, "volume_Å³": 16.5, "moment_μB": 0.0, "atoms_near": "Ni -1.18 2.04 0.36; Ni 0.22 -2.28 0.94; Ni -0.43 -2.01 -1.44; W -1.23 -0.16 2.44; W 2.32 -1.40 -0.49; W 1.04 -0.25 -2.59; Ni 1.66 -0.87 2.09; W -1.80 0.21 -2.14; W 1.47 2.32 -0.64; W 0.92 1.70 2.14; W -2.10 -2.49 0.67; Ni 3.03 0.80 1.13; Ni -3.34 1.09 -0.21"}}}], "run_times": ["r²SCAN relaxations and elastic bands in our DFT code, for a hop into a vacancy, 4 runs (99 atoms): 25 to 39 s each on one H200.", "searches for lower electronic states, and single points in r²SCAN, PBEsol and RPBE, in our DFT code, 6 runs (99 to 100 atoms): 46 to 142 s each on one H200.", "a search for paths on the learned potential PET-MAD-S 1.6, 4 runs (99 atoms): 75 to 498 s each on 4 vCPUs (AMD EPYC).", "r²SCAN relaxations and elastic bands in our DFT code, for a hop into a vacancy, 4 runs (99 atoms): 15 to 42 s each on one H100.", "searches for lower electronic states, and single points in r²SCAN, PBEsol and RPBE, in our DFT code, 11 runs (99 to 100 atoms): 38 to 140 s each on one H100.", "r²SCAN relaxations in our DFT code, of a guest on the host's site, 4 runs (100 atoms): 204 to 377 s each on 8 vCPUs (AMD EPYC 9755, Intel Xeon).", "r²SCAN relaxation of an element's crystal in our DFT code, 3 runs (1 to 2 atoms): 7 to 33 s each on 8 vCPUs (AMD EPYC).", "PBEsol relaxation of an element's crystal in our DFT code, 3 runs (1 to 2 atoms): 7 to 26 s each on 8 vCPUs (AMD EPYC).", "RPBE relaxation of an element's crystal in our DFT code, 3 runs (1 to 2 atoms): 8 to 28 s each on 8 vCPUs (AMD EPYC)."]}